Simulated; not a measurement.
{"material": "amorphous Al₀.₈Si₀.₂O₁.₆ on SiGe", "family": "amorphous insulators on silicon, germanium and other cubic channels", "design": {"channel": "SiGe", "host": "Al", "guest": "Si", "share": 0.2, "nitrogen": 0}, "what": "one periodic stack of amorphous Al₀.₈Si₀.₂O₁.₆ and SiGe(001), with two interfaces", "formula": "Al44Ge44O104Si55", "method": "A stack is periodic, with two abrupt interfaces on SiGe(001), and has no native oxide, interlayer, hydrogen or fixed charge. The insulator has just enough extra anions to take the electrons of the faces' cut bonds. The channel is an unstrained, ordered cell of eight atoms, and not a random alloy. The insulator was melted and quenched between the faces by the learned potential PET-MAD, with every mass set to 25 u, under restraints that keep the channel whole, its back bonds free of anions, the anions apart and the film unpolarised. Then r²SCAN relaxed it for up to about eight steps at one k-point, with the channel's inner planes held, and lined up the two sides by the potentials at their atoms. The insulator's edges are medians over 6 cells of the glass alone, which PET-MAD quenched and r²SCAN relaxed. They are from PBE0 with 1/ε∞ of exact exchange, in one snapshot of PET-MAD's zero-point and 300 K vibrations. The channel's edges are HSE06's at r²SCAN's lattice, with the valence edge raised as spin–orbit coupling raises r²SCAN's. The code is our DFT code, but for the channel's lattice and spin–orbit shift and the glass's ε∞, which are VASP's.", "check_against_measurements": {"summary": "This method failed its check, against internal photoemission from one group on 12 channels and photoemission from seven groups on silicon. Between channels, a change in the insulator's conduction edge over the channel's valence edge was 0.68 eV off (root mean square), where 0.5 was allowed and predicting no change gives 0.70. A change of insulator was 0.69 eV off for electrons, against 0.64, and 0.87 for holes, against 0.92. Without silica, both were about twice as far off as predicting no change. Against internal photoemission, the conduction edges of insulators other than silica lay 0.5 eV too low on silicon, on average, and 0.5 eV too high on germanium. Barriers for holes were 0.7 eV too high on average, and Al₂O₃'s and HfO₂'s on silicon 0.9 to 2.3 eV too high. Nine of the alloy channels weren't compared, SiGe among them. The channel's gap, which the barrier for electrons subtracts, is unchecked, as are the density, the permittivity and the bonds.", "properties": {}}, "caveats": ["The potential feels no long-range field, and it sets where the ions near the interface end up, and so the interface's dipole. Melting eight pairs again in r²SCAN moved their mean barriers by up to 0.7 eV, and the standard errors leave that out.", "A stack has a gap if r²SCAN gives it over 0.3 eV at its one k-point. The others are averaged in, and the mean is unsound if they are the majority.", "By our own rule, a cell is partly crystallised if its cations' strongest Bragg peak is over half a perfect crystal's. Glassy ones have 0.15 to 0.4 of it, and some lie between.", "The hybrid's gaps of these glasses can miss those of real films by about 2 eV either way. Silica's is 9.9 eV against a measured 8.9 (Afanas'ev and Stesmans, 2000)."], "this_stack": {"electron_barrier_ev": 2.363, "hole_barrier_ev": 4.29, "r2scan_gap_at_one_k_point_ev": 0.478}, "mean_of_all_stacks": {"electron_barrier_ev": 2.455, "hole_barrier_ev": 4.197, "percent_with_a_gap": 60.0}, "partly_crystallised": false, "strongest_bragg_peak_of_the_cations": 0.164, "mean_atom_of_the_channel_faces": {"bonds_to_insulator_anions": 2.0, "bonds_to_insulator_cations": 0.125, "bonds_along_the_face": 0.0, "share_with_under_four_bonds": 0.062}, "largest_force_left_ev_angstrom": 0.052, "quench_ps": 14.1, "structure_from_learned_potential": {"lattice_angstrom": [[11.106, 0.0, 0.0], [0.0, 11.106, 0.0], [0.0, 0.0, 32.546]], "sites_fractional": [["Si", 0.0057, 0.0138, 0.4304], ["Ge", 0.2069, 0.2311, 0.4257], ["Si", 0.0088, 0.5264, 0.4209], ["Ge", 0.2309, 0.7181, 0.4265], ["Si", 0.5302, 0.0178, 0.4237], ["Ge", 0.7327, 0.2281, 0.4231], ["Si", 0.5476, 0.438, 0.4607], ["Ge", 0.6933, 0.7098, 0.4246], ["Si", 0.11, 0.377, 0.381], ["Ge", 0.3748, 0.1274, 0.3877], ["Si", 0.1173, 0.8742, 0.3869], ["Ge", 0.3909, 0.6089, 0.3871], ["Si", 0.6075, 0.3855, 0.3896], ["Ge", 0.8818, 0.1202, 0.3823], ["Si", 0.6236, 0.8746, 0.3811], ["Ge", 0.869, 0.6429, 0.383], ["Si", 0.9985, 0.2485, 0.3396], ["Ge", 0.2476, 0.9992, 0.3438], ["Si", 0.0033, 0.7545, 0.3408], ["Ge", 0.2497, 0.5001, 0.342], ["Si", 0.4982, 0.2534, 0.3439], ["Ge", 0.749, 0.9994, 0.3403], ["Si", 0.4985, 0.747, 0.3417], ["Ge", 0.7443, 0.5012, 0.3439], ["Si", 0.1223, 0.125, 0.2986], ["Ge", 0.3778, 0.375, 0.2986], ["Si", 0.1223, 0.625, 0.2986], ["Ge", 0.3778, 0.875, 0.2986], ["Si", 0.6223, 0.125, 0.2986], ["Ge", 0.8778, 0.375, 0.2986], ["Si", 0.6223, 0.625, 0.2986], ["Ge", 0.8778, 0.875, 0.2986], ["Si", 0.0027, 0.0, 0.2559], ["Ge", 0.2472, 0.25, 0.2559], ["Si", 0.0027, 0.5, 0.2559], ["Ge", 0.2472, 0.75, 0.2559], ["Si", 0.5027, 0.0, 0.2559], ["Ge", 0.7472, 0.25, 0.2559], ["Si", 0.5027, 0.5, 0.2559], ["Ge", 0.7472, 0.75, 0.2559], ["Si", 0.1223, 0.375, 0.2133], ["Ge", 0.3778, 0.125, 0.2133], ["Si", 0.1223, 0.875, 0.2133], ["Ge", 0.3778, 0.625, 0.2133], ["Si", 0.6223, 0.375, 0.2133], ["Ge", 0.8778, 0.125, 0.2133], ["Si", 0.6223, 0.875, 0.2133], ["Ge", 0.8778, 0.625, 0.2133], ["Si", 0.0027, 0.25, 0.1706], ["Ge", 0.2472, 0.0, 0.1706], ["Si", 0.0027, 0.75, 0.1706], ["Ge", 0.2472, 0.5, 0.1706], ["Si", 0.5027, 0.25, 0.1706], ["Ge", 0.7472, 0.0, 0.1706], ["Si", 0.5027, 0.75, 0.1706], ["Ge", 0.7472, 0.5, 0.1706], ["Si", 0.1223, 0.125, 0.128], ["Ge", 0.3778, 0.375, 0.128], ["Si", 0.1223, 0.625, 0.128], ["Ge", 0.3778, 0.875, 0.128], ["Si", 0.6223, 0.125, 0.128], ["Ge", 0.8778, 0.375, 0.128], ["Si", 0.6223, 0.625, 0.128], ["Ge", 0.8778, 0.875, 0.128], ["Si", 0.9982, 0.0072, 0.0852], ["Ge", 0.246, 0.2523, 0.0854], ["Si", 0.0049, 0.5013, 0.0841], ["Ge", 0.2463, 0.7538, 0.082], ["Si", 0.4996, 0.0039, 0.0856], ["Ge", 0.7465, 0.253, 0.0828], ["Si", 0.4977, 0.5081, 0.086], ["Ge", 0.7546, 0.7438, 0.087], ["Si", 0.131, 0.3841, 0.0416], ["Ge", 0.378, 0.1328, 0.0422], ["Si", 0.1142, 0.8864, 0.0413], ["Ge", 0.3879, 0.6356, 0.0392], ["Si", 0.6162, 0.3869, 0.0435], ["Ge", 0.8872, 0.1376, 0.0391], ["Si", 0.6298, 0.876, 0.0498], ["Ge", 0.8913, 0.6337, 0.0409], ["Si", 0.0226, 0.2597, 0.9967], ["Ge", 0.224, 0.0323, 0.9989], ["Si", 0.9805, 0.7855, 0.9964], ["Ge", 0.2742, 0.4945, 0.9967], ["Si", 0.4772, 0.282, 0.0021], ["Ge", 0.7649, 0.982, 0.0053], ["Si", 0.5348, 0.754, 0.0021], ["Ge", 0.732, 0.5315, 0.0028], ["O", 0.9197, 0.1156, 0.7329], ["O", 0.1245, 0.3647, 0.8848], ["O", 0.9338, 0.3735, 0.7489], ["Al", 0.431, 0.253, 0.7069], ["O", 0.234, 0.3204, 0.4683], ["Al", 0.7698, 0.2692, 0.6214], ["O", 0.0101, 0.4516, 0.8174], ["O", 0.9143, 0.2847, 0.5978], ["O", 0.379, 0.791, 0.769], ["Al", 0.4437, 0.5279, 0.6827], ["Al", 0.6609, 0.7374, 0.5233], ["O", 0.7619, 0.9493, 0.7763], ["O", 0.2424, 0.5488, 0.9476], ["Al", 0.3977, 0.9183, 0.6409], ["O", 0.1312, 0.9445, 0.5836], ["Al", 0.7523, 0.4369, 0.8534], ["O", 0.2999, 0.9263, 0.6853], ["O", 0.1038, 0.1146, 0.4448], ["O", 0.0054, 0.8175, 0.5254], ["O", 0.2864, 0.7635, 0.4736], ["O", 0.3, 0.3973, 0.5466], ["O", 0.755, 0.225, 0.9329], ["O", 0.3614, 0.3894, 0.6811], ["O", 0.7717, 0.7611, 0.8236], ["O", 0.1043, 0.7374, 0.6864], ["O", 0.1778, 0.3845, 0.7393], ["O", 0.9872, 0.755, 0.6025], ["O", 0.4141, 0.9168, 0.8935], ["Si", 0.8128, 0.4174, 0.4839], ["Al", 0.5471, 0.9091, 0.9227], ["Al", 0.411, 0.0723, 0.8671], ["O", 0.3823, 0.0343, 0.606], ["O", 0.8845, 0.407, 0.8835], ["Si", 0.2736, 0.6706, 0.5986], ["O", 0.7994, 0.2442, 0.6745], ["Al", 0.0354, 0.056, 0.7715], ["Al", 0.8757, 0.8242, 0.7853], ["O", 0.7533, 0.7595, 0.4784], ["O", 0.9155, 0.8719, 0.7305], ["O", 0.5746, 0.553, 0.6521], ["O", 0.6707, 0.1513, 0.8005], ["O", 0.7752, 0.8188, 0.5498], ["Al", 0.7386, 0.6221, 0.6784], ["O", 0.9835, 0.4949, 0.6128], ["O", 0.5473, 0.8933, 0.6472], ["Al", 0.0398, 0.3463, 0.6248], ["O", 0.7469, 0.986, 0.8556], ["O", 0.6852, 0.5721, 0.8739], ["O", 0.2439, 0.9969, 0.9479], ["O", 0.5468, 0.9503, 0.8126], ["O", 0.4628, 0.2, 0.8373], ["O", 0.4903, 0.5931, 0.9298], ["Al", 0.033, 0.636, 0.6395], ["O", 0.7488, 0.5141, 0.7231], ["Si", 0.5896, 0.258, 0.8225], ["Al", 0.6483, 0.1693, 0.6803], ["O", 0.1185, 0.1683, 0.9726], ["Al", 0.3518, 0.5685, 0.9102], ["Al", 0.6202, 0.4224, 0.742], ["O", 0.6353, 0.1087, 0.4392], ["O", 0.3613, 0.4545, 0.8694], ["O", 0.2711, 0.1772, 0.6972], ["O", 0.2223, 0.1812, 0.566], ["Al", 0.2088, 0.3233, 0.6851], ["O", 0.3984, 0.3076, 0.7557], ["O", 0.2898, 0.1763, 0.8892], ["O", 0.9886, 0.9311, 0.8072], ["O", 0.4891, 0.8455, 0.9682], ["Al", 0.6383, 0.6257, 0.9236], ["O", 0.4212, 0.2813, 0.601], ["Al", 0.8722, 0.4362, 0.5794], ["Al", 0.4244, 0.6488, 0.7553], ["O", 0.9181, 0.9545, 0.4643], ["Si", 0.6396, 0.1423, 0.9367], ["Si", 0.2944, 0.3914, 0.7711], ["O", 0.859, 0.4538, 0.5287], ["O", 0.5042, 0.7624, 0.516], ["O", 0.4762, 0.9404, 0.4596], ["Al", 0.8301, 0.3604, 0.9331], ["O", 0.3288, 0.5335, 0.7836], ["O", 0.0346, 0.5906, 0.8832], ["Si", 0.2869, 0.2998, 0.583], ["O", 0.3546, 0.6527, 0.7012], ["O", 0.6579, 0.7918, 0.9068], ["O", 0.6647, 0.3126, 0.8613], ["Al", 0.9212, 0.2623, 0.71], ["O", 0.3196, 0.7817, 0.6296], ["Si", 0.6777, 0.8859, 0.6666], ["Al", 0.2655, 0.3208, 0.8643], ["O", 0.5242, 0.631, 0.8082], ["O", 0.595, 0.3709, 0.7912], ["O", 0.4884, 0.1362, 0.6737], ["Al", 0.8202, 0.9965, 0.729], ["Al", 0.4841, 0.153, 0.6194], ["O", 0.2277, 0.3396, 0.8115], ["Al", 0.2577, 0.7637, 0.6822], ["Al", 0.1693, 0.1104, 0.9187], ["Al", 0.8263, 0.7848, 0.6004], ["O", 0.1969, 0.339, 0.6231], ["O", 0.5932, 0.2961, 0.7095], ["O", 0.6791, 0.0129, 0.9593], ["O", 0.7718, 0.5175, 0.8062], ["Al", 0.4078, 0.9346, 0.7872], ["O", 0.1916, 0.723, 0.5621], ["O", 0.7909, 0.2772, 0.4724], ["O", 0.3875, 0.0433, 0.7487], ["O", 0.7275, 0.4145, 0.6022], ["O", 0.7447, 0.4939, 0.9486], ["O", 0.0441, 0.303, 0.6769], ["O", 0.9181, 0.4678, 0.4543], ["Al", 0.8734, 0.8481, 0.5009], ["O", 0.947, 0.3472, 0.9677], ["O", 0.1889, 0.5987, 0.6305], ["O", 0.4421, 0.52, 0.4888], ["O", 0.4878, 0.3132, 0.4762], ["O", 0.8691, 0.8743, 0.9849], ["O", 0.6992, 0.0156, 0.6949], ["O", 0.6937, 0.7676, 0.6952], ["Al", 0.3941, 0.5713, 0.8327], ["O", 0.052, 0.1885, 0.7958], ["Al", 0.0666, 0.3372, 0.7847], ["Al", 0.4623, 0.6148, 0.5324], ["O", 0.6469, 0.1718, 0.622], ["Al", 0.0286, 0.9384, 0.8616], ["O", 0.1484, 0.0054, 0.7394], ["O", 0.3258, 0.9606, 0.5279], ["O", 0.9245, 0.8315, 0.8859], ["Al", 0.0427, 0.7317, 0.9031], ["O", 0.3897, 0.6079, 0.5794], ["O", 0.0435, 0.7331, 0.9566], ["Si", 0.0238, 0.4552, 0.8674], ["O", 0.5439, 0.2145, 0.9652], ["O", 0.928, 0.6702, 0.7627], ["O", 0.516, 0.5362, 0.7311], ["O", 0.3739, 0.3698, 0.9846], ["O", 0.756, 0.6517, 0.6193], ["O", 0.0536, 0.0669, 0.8883], ["O", 0.1457, 0.8309, 0.8768], ["Al", 0.971, 0.7336, 0.7143], ["Al", 0.2574, 0.0299, 0.5672], ["O", 0.9076, 0.6371, 0.6772], ["O", 0.3145, 0.9665, 0.8307], ["O", 0.3354, 0.6807, 0.8674], ["Al", 0.642, 0.5514, 0.6031], ["Al", 0.6741, 0.6363, 0.8239], ["Si", 0.6772, 0.0107, 0.813], ["Al", 0.3506, 0.3716, 0.4972], ["Si", 0.0823, 0.8193, 0.5664], ["Al", 0.7729, 0.8413, 0.8726], ["O", 0.5566, 0.0725, 0.9028], ["O", 0.6792, 0.4817, 0.4782], ["O", 0.1138, 0.6101, 0.4408], ["O", 0.616, 0.6021, 0.5522], ["Al", 0.3017, 0.8407, 0.8662], ["O", 0.6462, 0.6656, 0.9835], ["Si", 0.2733, 0.0407, 0.7189], ["Al", 0.8688, 0.5164, 0.7632], ["Al", 0.3888, 0.8647, 0.4946], ["O", 0.7866, 0.8967, 0.6343]]}, "structure_after_r2scan": {"lattice_angstrom": [[11.106, 0.0, 0.0], [0.0, 11.106, 0.0], [0.0, 0.0, 32.546]], "sites_fractional": [["Si", 0.0095, 0.0063, 0.4309], ["Ge", 0.2093, 0.226, 0.4253], ["Si", 0.0087, 0.5212, 0.4209], ["Ge", 0.2301, 0.7133, 0.4285], ["Si", 0.529, 0.0105, 0.4239], ["Ge", 0.7339, 0.2175, 0.4235], ["Si", 0.5534, 0.4198, 0.4624], ["Ge", 0.6926, 0.7021, 0.425], ["Si", 0.1099, 0.3714, 0.3819], ["Ge", 0.3756, 0.1231, 0.3881], ["Si", 0.1202, 0.8691, 0.3862], ["Ge", 0.3815, 0.6178, 0.3835], ["Si", 0.6085, 0.3779, 0.3899], ["Ge", 0.8833, 0.1132, 0.382], ["Si", 0.6269, 0.8713, 0.3823], ["Ge", 0.8696, 0.6387, 0.3838], ["Si", 0.9975, 0.2464, 0.3396], ["Ge", 0.248, 0.9975, 0.3436], ["Si", 0.0014, 0.7509, 0.3411], ["Ge", 0.247, 0.4947, 0.342], ["Si", 0.4963, 0.2496, 0.3439], ["Ge", 0.7466, 0.9961, 0.34], ["Si", 0.5022, 0.7491, 0.3412], ["Ge", 0.744, 0.4988, 0.3441], ["Si", 0.1223, 0.125, 0.2986], ["Ge", 0.3778, 0.375, 0.2986], ["Si", 0.1223, 0.625, 0.2986], ["Ge", 0.3778, 0.875, 0.2986], ["Si", 0.6223, 0.125, 0.2986], ["Ge", 0.8778, 0.375, 0.2986], ["Si", 0.6223, 0.625, 0.2986], ["Ge", 0.8778, 0.875, 0.2986], ["Si", 0.0027, 0.0, 0.2559], ["Ge", 0.2472, 0.25, 0.2559], ["Si", 0.0027, 0.5, 0.2559], ["Ge", 0.2472, 0.75, 0.2559], ["Si", 0.5027, 0.0, 0.2559], ["Ge", 0.7472, 0.25, 0.2559], ["Si", 0.5027, 0.5, 0.2559], ["Ge", 0.7472, 0.75, 0.2559], ["Si", 0.1223, 0.375, 0.2133], ["Ge", 0.3778, 0.125, 0.2133], ["Si", 0.1223, 0.875, 0.2133], ["Ge", 0.3778, 0.625, 0.2133], ["Si", 0.6223, 0.375, 0.2133], ["Ge", 0.8778, 0.125, 0.2133], ["Si", 0.6223, 0.875, 0.2133], ["Ge", 0.8778, 0.625, 0.2133], ["Si", 0.0027, 0.25, 0.1706], ["Ge", 0.2472, 0.0, 0.1706], ["Si", 0.0027, 0.75, 0.1706], ["Ge", 0.2472, 0.5, 0.1706], ["Si", 0.5027, 0.25, 0.1706], ["Ge", 0.7472, 0.0, 0.1706], ["Si", 0.5027, 0.75, 0.1706], ["Ge", 0.7472, 0.5, 0.1706], ["Si", 0.1223, 0.125, 0.128], ["Ge", 0.3778, 0.375, 0.128], ["Si", 0.1223, 0.625, 0.128], ["Ge", 0.3778, 0.875, 0.128], ["Si", 0.6223, 0.125, 0.128], ["Ge", 0.8778, 0.375, 0.128], ["Si", 0.6223, 0.625, 0.128], ["Ge", 0.8778, 0.875, 0.128], ["Si", 0.9991, 0.0043, 0.0852], ["Ge", 0.2485, 0.2494, 0.0856], ["Si", 0.0063, 0.4985, 0.0844], ["Ge", 0.2482, 0.7511, 0.0827], ["Si", 0.5016, 0.0009, 0.0859], ["Ge", 0.7486, 0.2499, 0.0833], ["Si", 0.499, 0.5054, 0.0859], ["Ge", 0.7559, 0.7417, 0.0875], ["Si", 0.1308, 0.3779, 0.0417], ["Ge", 0.3798, 0.1272, 0.0421], ["Si", 0.1152, 0.8803, 0.0418], ["Ge", 0.3858, 0.6304, 0.0391], ["Si", 0.6161, 0.3796, 0.0436], ["Ge", 0.8856, 0.1317, 0.0385], ["Si", 0.6294, 0.8707, 0.0497], ["Ge", 0.8909, 0.6285, 0.041], ["Si", 0.0257, 0.2502, 0.9973], ["Ge", 0.2271, 0.0231, 1.0], ["Si", 0.9811, 0.7786, 0.9973], ["Ge", 0.274, 0.4855, 0.9971], ["Si", 0.4777, 0.2756, 0.002], ["Ge", 0.7662, 0.9723, 0.0055], ["Si", 0.5359, 0.7453, 0.003], ["Ge", 0.7323, 0.5234, 0.0042], ["O", 0.9284, 0.0925, 0.7336], ["O", 0.123, 0.35, 0.8851], ["O", 0.9397, 0.351, 0.7501], ["Al", 0.4371, 0.2306, 0.709], ["O", 0.241, 0.3136, 0.468], ["Al", 0.7756, 0.2484, 0.6229], ["O", 0.0101, 0.4343, 0.8174], ["O", 0.9201, 0.2625, 0.5992], ["O", 0.384, 0.77, 0.7682], ["Al", 0.4504, 0.5042, 0.6834], ["Al", 0.6706, 0.7211, 0.5241], ["O", 0.7716, 0.9285, 0.7774], ["O", 0.2427, 0.5388, 0.9475], ["Al", 0.4047, 0.8958, 0.6426], ["O", 0.1379, 0.9241, 0.5863], ["Al", 0.7493, 0.4184, 0.8542], ["O", 0.306, 0.9039, 0.6866], ["O", 0.1071, 0.1083, 0.4445], ["O", 0.0125, 0.8043, 0.5266], ["O", 0.292, 0.7493, 0.4753], ["O", 0.3051, 0.3761, 0.548], ["O", 0.7564, 0.2147, 0.9347], ["O", 0.3679, 0.3657, 0.6827], ["O", 0.7792, 0.7416, 0.825], ["O", 0.1125, 0.713, 0.6876], ["O", 0.183, 0.3639, 0.7402], ["O", 0.9934, 0.7331, 0.6034], ["O", 0.4213, 0.9027, 0.894], ["Si", 0.8194, 0.4038, 0.4843], ["Al", 0.5543, 0.899, 0.924], ["Al", 0.4138, 0.0572, 0.8682], ["O", 0.3882, 0.014, 0.6088], ["O", 0.8837, 0.3932, 0.884], ["Si", 0.2796, 0.6505, 0.5991], ["O", 0.8057, 0.2232, 0.6761], ["Al", 0.0427, 0.0352, 0.773], ["Al", 0.8847, 0.8027, 0.7866], ["O", 0.7606, 0.7486, 0.4792], ["O", 0.9236, 0.8484, 0.7315], ["O", 0.5793, 0.5298, 0.6525], ["O", 0.6775, 0.1297, 0.8012], ["O", 0.7837, 0.8011, 0.5512], ["Al", 0.7488, 0.6003, 0.68], ["O", 0.9906, 0.472, 0.6142], ["O", 0.5542, 0.8691, 0.6483], ["Al", 0.0461, 0.3228, 0.6261], ["O", 0.7499, 0.9664, 0.8565], ["O", 0.6841, 0.5546, 0.8745], ["O", 0.2495, 0.9858, 0.9491], ["O", 0.5554, 0.9243, 0.8111], ["O", 0.4675, 0.177, 0.8362], ["O", 0.494, 0.5746, 0.9307], ["Al", 0.0404, 0.6134, 0.6404], ["O", 0.7573, 0.4929, 0.7244], ["Si", 0.5946, 0.2357, 0.8228], ["Al", 0.6547, 0.1476, 0.682], ["O", 0.1221, 0.158, 0.9733], ["Al", 0.3557, 0.5527, 0.9111], ["Al", 0.6289, 0.4022, 0.7428], ["O", 0.6353, 0.1011, 0.4396], ["O", 0.3629, 0.4381, 0.8703], ["O", 0.2769, 0.154, 0.6982], ["O", 0.2309, 0.1585, 0.5664], ["Al", 0.2153, 0.3007, 0.6864], ["O", 0.4014, 0.2845, 0.7577], ["O", 0.292, 0.1625, 0.8897], ["O", 0.9972, 0.9103, 0.8085], ["O", 0.4901, 0.8327, 0.9678], ["Al", 0.641, 0.6113, 0.9247], ["O", 0.4279, 0.2595, 0.602], ["Al", 0.8795, 0.4139, 0.5806], ["Al", 0.4308, 0.627, 0.7557], ["O", 0.9264, 0.9443, 0.4656], ["Si", 0.6392, 0.1333, 0.9372], ["Si", 0.299, 0.3712, 0.7723], ["O", 0.8653, 0.4309, 0.5298], ["O", 0.5146, 0.7457, 0.5151], ["O", 0.4729, 0.9345, 0.4601], ["Al", 0.8322, 0.35, 0.9345], ["O", 0.3345, 0.5133, 0.7843], ["O", 0.0351, 0.5762, 0.8829], ["Si", 0.2937, 0.2774, 0.5841], ["O", 0.361, 0.6285, 0.7018], ["O", 0.663, 0.7763, 0.908], ["O", 0.6655, 0.2917, 0.8623], ["Al", 0.9282, 0.2397, 0.7112], ["O", 0.3261, 0.7598, 0.6308], ["Si", 0.6844, 0.8631, 0.6681], ["Al", 0.2647, 0.3068, 0.8657], ["O", 0.5287, 0.6122, 0.8083], ["O", 0.6025, 0.3487, 0.7917], ["O", 0.4951, 0.1145, 0.6755], ["Al", 0.8288, 0.9733, 0.7298], ["Al", 0.4906, 0.1322, 0.6214], ["O", 0.2293, 0.3229, 0.8127], ["Al", 0.2653, 0.7411, 0.6836], ["Al", 0.1723, 0.0967, 0.9201], ["Al", 0.8329, 0.7636, 0.6017], ["O", 0.2032, 0.3147, 0.6241], ["O", 0.5994, 0.2742, 0.7112], ["O", 0.6771, 0.0018, 0.9592], ["O", 0.7743, 0.4991, 0.8074], ["Al", 0.4138, 0.9123, 0.7878], ["O", 0.1967, 0.7039, 0.563], ["O", 0.7991, 0.2642, 0.4717], ["O", 0.3948, 0.022, 0.7496], ["O", 0.7342, 0.3936, 0.6031], ["O", 0.7484, 0.4848, 0.9496], ["O", 0.0512, 0.2802, 0.6782], ["O", 0.9206, 0.4627, 0.4552], ["Al", 0.8809, 0.8357, 0.5018], ["O", 0.9527, 0.3367, 0.9671], ["O", 0.1954, 0.5766, 0.6305], ["O", 0.4484, 0.5037, 0.4895], ["O", 0.4949, 0.2956, 0.4789], ["O", 0.8708, 0.8671, 0.9839], ["O", 0.7062, 0.993, 0.6963], ["O", 0.7012, 0.7449, 0.6968], ["Al", 0.399, 0.554, 0.8334], ["O", 0.0577, 0.1685, 0.7967], ["Al", 0.0712, 0.3172, 0.786], ["Al", 0.4712, 0.6001, 0.5328], ["O", 0.653, 0.1511, 0.6237], ["Al", 0.0355, 0.9201, 0.8629], ["O", 0.1559, 0.9835, 0.7413], ["O", 0.3379, 0.9338, 0.5327], ["O", 0.9307, 0.8148, 0.8868], ["Al", 0.048, 0.7153, 0.9048], ["O", 0.3954, 0.5901, 0.5789], ["O", 0.044, 0.7212, 0.958], ["Si", 0.0221, 0.4404, 0.8677], ["O", 0.5424, 0.2064, 0.9648], ["O", 0.936, 0.6479, 0.7643], ["O", 0.5227, 0.5137, 0.7319], ["O", 0.3743, 0.3624, 0.9838], ["O", 0.7629, 0.6305, 0.6208], ["O", 0.0591, 0.0495, 0.8891], ["O", 0.1526, 0.8133, 0.8786], ["Al", 0.9797, 0.71, 0.7158], ["Al", 0.2654, 0.0076, 0.57], ["O", 0.9158, 0.6152, 0.6782], ["O", 0.3207, 0.9469, 0.831], ["O", 0.3425, 0.6647, 0.8679], ["Al", 0.6488, 0.5311, 0.6042], ["Al", 0.6782, 0.6195, 0.8245], ["Si", 0.6834, 0.9886, 0.8133], ["Al", 0.3571, 0.3559, 0.4987], ["Si", 0.0881, 0.8003, 0.568], ["Al", 0.7788, 0.8232, 0.8739], ["O", 0.5583, 0.063, 0.9029], ["O", 0.6848, 0.4664, 0.4788], ["O", 0.1143, 0.605, 0.4408], ["O", 0.6237, 0.5865, 0.5533], ["Al", 0.3086, 0.8242, 0.8677], ["O", 0.646, 0.6555, 0.9844], ["Si", 0.2798, 0.0183, 0.7201], ["Al", 0.8777, 0.4939, 0.7662], ["Al", 0.398, 0.8488, 0.4957], ["O", 0.7929, 0.8746, 0.6357]]}, "definitions": "The barrier for holes is the channel's valence edge less the insulator's, and that for electrons is the insulator's conduction edge less the channel's. By our own rule, the glass's valence edge passes over one filled level for every 20 anions, which in oxides usually puts it 0.2 to 0.7 eV under the highest, and with nitrogen can put it further. Its conduction edge passes over up to as many empty levels that are spread over fewer than ten atoms.", "run_times": ["r²SCAN and HSE06 on the channel's crystal in our DFT code (8 atoms): 40 s on 16 vCPUs (AMD EPYC).", "melt, quench and vibrations of the glass with PET-MAD, 6 runs (117 atoms): 1,820 to 1,961 s each on 4 vCPUs (AMD EPYC).", "r²SCAN relaxation of the glass in our DFT code, 6 runs (117 atoms): 81 to 266 s each on 16 vCPUs (AMD EPYC).", "levels of the glass in our DFT code, once with HSE06 and twice with dielectric-dependent PBE0, 6 runs (117 atoms): 115 to 319 s each on 16 vCPUs (AMD EPYC).", "melt and quench of the insulator on the channel with PET-MAD, 10 runs (247 atoms): 644 to 1,574 s each on 16 vCPUs (AMD EPYC, Intel Xeon).", "r²SCAN relaxation of the stack in our DFT code, 10 runs (247 atoms): 149 to 341 s each on 16 vCPUs (AMD EPYC, Intel Xeon)."]}